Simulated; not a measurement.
{"formula": "NaLiCO3", "space_group": "P-62m", "property": "electric field gradients and quadrupole couplings", "method": {"name": "r²SCAN", "program": "dft", "known_error": "In our tests on 74 crystals, 83 quadrupole couplings of various elements lay typically 10% from the measured ones, and within 25% four times in five, though small ones can be far off."}, "notes": ["The gradients are for atoms at rest. Vzz is the tensor's principal value of largest size. A coupling is the size of eQVzz/h, for the isotope's tabulated quadrupole moment Q (Stone, IAEA, INDC(NDS)-0833, 2021). A site's number counts its element's sites in the structure's order.", "The remaining notes are on the crystal's structure and ground state.", "The gap in r²SCAN is typically 20 to 30% too narrow, by our tests."], "caution": "Some of these results are doubtful; see the notes after them.", "structure": {"cell": {"a": 8.305, "c": 3.316}, "sites": [["Na", "3f", 0.3476, 0, 0], ["Li", "3g", 0.7129, 0, 0.5], ["C", "1a", 0, 0, 0], ["C", "2d", "1/3", "2/3", 0.5], ["O", "3f", 0.8452, 0, 0], ["O", "6k", 0.2374, 0.4879, 0.5]], "relaxed_in": "r²SCAN", "starting_structure": "a calculated one from the Open Quantum Materials Database"}, "values": {"sites": {"Na": {"Vzz_1e21_V_per_m2": 1.46, "asymmetry": 0.42, "Vzz_axis": "at right angles to c", "isotope": "23Na", "quadrupole_coupling_size_MHz": 3.67, "highest_NQR_line_MHz": 1.89}, "Li": {"Vzz_1e21_V_per_m2": -0.185, "asymmetry": 0.33, "isotope": "7Li", "quadrupole_coupling_size_MHz": 0.179, "highest_NQR_line_MHz": 0.091}, "C1": {"Vzz_1e21_V_per_m2": 3.47, "asymmetry": 0.0}, "C2": {"Vzz_1e21_V_per_m2": 3.08, "asymmetry": 0.0}, "O1": {"Vzz_1e21_V_per_m2": -12.8, "asymmetry": 0.9, "isotope": "17O", "quadrupole_coupling_size_MHz": 7.93, "highest_NQR_line_MHz": 2.13}, "O2": {"Vzz_1e21_V_per_m2": 12.4, "asymmetry": 0.87, "isotope": "17O", "quadrupole_coupling_size_MHz": 7.65, "highest_NQR_line_MHz": 2.07}}}, "ground_state": {"method": "r²SCAN", "program": "dft", "energy_above_hull_meV_per_atom": 13, "magnetic_order": "none"}, "notes_on_the_results": {"notes": ["Where the asymmetry is near 1, Vzz's sign and axis say little.", "The remaining notes are on the crystal's structure and ground state.", "The crystal lies 13 meV per atom above another structure of this formula, a measured one (COD 2004377) in space group P1."]}, "run_times": {"this_property": ["r²SCAN single point with electric field gradients (18 atoms, 275 k-points): 14 s on 4 vCPUs (AMD EPYC)."]}}